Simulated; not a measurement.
{"formula": "La2Ag2O2TeSe", "space_group": "P4mm", "property": "large polarons", "method": {"name": "r²SCAN, by Fröhlich's model and Feynman's solution of it, from the band masses, the Born charges and the vibrations at Γ", "program": "dft", "known_error": "In our tests on six simple semiconductors and halides, the electrons' coupling lay within 20% of the value that follows from measurements in five (listed by Devreese, arXiv:cond-mat/0004497) and was half of it in CuCl (whose measured phonon we took from memory), and holes, edges of d or f bands and compounds of Pb, Bi or Po weren't tested."}, "notes": ["Spin–orbit coupling is left out. Where an edge is made of the levels of Te or Se, other than s levels, it can change that carrier's mass severalfold, and the other values change with the mass.", "Masses are in electron masses, at the polar phonons' energy from each band edge, and α is the Fröhlich coupling. The model leaves out short-range forces, which can trap a carrier whatever its α.", "The remaining notes are on the crystal's structure and ground state.", "r²SCAN puts Cu's and Ag's filled d levels too high, so such a compound's gap is typically 0.6 to 1.1 eV too narrow, and can close.", "With spin–orbit coupling a gap in r²SCAN is usually too narrow, so it needn't be nearer the real one than the gap without."], "values": {"electron_frohlich_coupling": 1.07, "electron_polaron_binding_meV": 36, "electron_polaron_mass_m_e": 0.37, "hole_frohlich_coupling": 1.64, "hole_polaron_binding_meV": 57, "hole_polaron_mass_m_e": 0.8, "mean_longitudinal_polar_phonon_meV": 34}, "structure": {"cell": {"a": 4.183, "c": 9.701}, "sites": [["Ag", "2c", 0.5, 0, 0], ["La", "1a", 0, 0, 0.3555], ["La", "1b", 0.5, 0.5, 0.5995], ["O", "2c", 0.5, 0, 0.4788], ["Te", "1a", 0, 0, 0.7943], ["Se", "1b", 0.5, 0.5, 0.1888]], "relaxed_in": "r²SCAN", "starting_structure": "a calculated one from the Open Quantum Materials Database"}, "ground_state": {"method": "r²SCAN", "program": "dft", "energy_above_hull_meV_per_atom": 3, "magnetic_order": "none"}, "notes_on_the_results": {"notes": ["ε∞ is 7.10 and ε₀ is 20.8, and 1/ε∞ − 1/ε₀, as a mean over directions, is 0.0922. The longitudinal polar modes that screen most lie between 13 and 61 meV. One mean stands for them only roughly.", "Electrons, at Γ: the conductivity mass is 0.30, and α uses ⟨√m⟩² = 0.30. Summed over the polar modes, α is 1.07, and with a mean phonon of 34 meV the length √(ħ/2mω) is 19.4 Å. The polaron is bound by 36.3 meV, and its mass is 0.37.", "Holes, at Γ: the conductivity mass is 0.56, and α uses ⟨√m⟩² = 0.72, over 2 bands. Summed over the polar modes, α is 1.64, and with a mean phonon of 34 meV the length √(ħ/2mω) is 12.5 Å. The polaron is bound by 56.5 meV, and its mass is 0.80. With the band's anisotropy, the coupling is taken to add to the polaron's mass as α = 1.93 would in a round band. The bands' mixing, which is left out, would make the polaron heavier. By direction and band, the masses run from about 0.19 to 3.5 or more, so one mass stands for them only roughly."]}, "run_times": {"this_property": ["r²SCAN DFPT Γ-point phonons, permittivity and Born charges with their ground state (8 atoms, 100 k-points, further k-points of its own for the field's response): 39 s on 16 vCPUs (AMD EPYC).", "r²SCAN single point with band energies (8 atoms, 64 k-points, bands at 49 k-points): 17 s on 4 vCPUs (AMD EPYC).", "Together these used 12 vCPU-minutes."]}}